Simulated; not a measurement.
{"material": "amorphous SiO₂/largely crystalline HfO₂ with an oxide layer of 50% Ce and 50% Li", "family": "dipole layers between amorphous silica and largely crystalline hafnia", "design": {"dopant": "Li", "codopant": "Ce", "share": 50}, "added_cations_1e14_per_cm2": {"Ce": 3.63, "Li": 3.63}, "method": "Learned potentials made this structure. NEP89 quenched the two films, and PET-MAD relaxed them, and then, with every mass set to 25 u, melted the middle of the stack at 5000 K, held it at 3200 K for 4.5 ps, cooled it to 1400 K in 9 ps and then to 100 K, and relaxed it. r²SCAN at 500 eV (PAW, Γ point, dipole correction) then relaxed it for up to 12 steps, towards 0.12 eV/Å. Atoms tagged 0 stayed where the potentials put them, and those tagged 2 moved as one body. The undoped stacks' and crystalline oxides' values were calculated beforehand in the DFT code, with the same PAW files. A threshold shift is the vacuum step of a blank, which is the same stack with a layer of HfO₂, less this stack's.", "check_against_measurements": "This method missed its check: for six elements, differences between mean shifts were 0.32 V off, where 0.25 was allowed and predicting no change gives 0.44. That supports a large change's direction, and not its size. The other quantities are unchecked. No measured shift was compared for Ce. No measured shift was compared for Li.", "limits": "There is no silicon channel, gate metal or fixed charge, and the layer was put at the interface by hand. The potentials have no explicit long-range electrostatics. PET-MAD's energies favour large dipoles more than r²SCAN's do, so it probably exaggerates differences between layers. The slab's free faces can set its gap. The melt's height is fixed by an assumed volume for each oxide, which the added thickness mostly repeats.", "note": "This is one small glass. Its step scatters from glass to glass by 0.6 to 1.2 V, depending on the layer, so only the mean of many is a prediction. A state's shares are as the DFT code divides it among the atoms, and another division would give other shares.", "zero_of_the_shifts": "The blank only adds HfO₂ to HfO₂, which should shift nothing, yet its vacuum step lies 0.26 ± 0.05 V from that of the stack with no layer, for an unknown cause. So the zero of these shifts is unsure by about that much, and those from the blank were mostly more negative than the measured ones.", "threshold_shift_of_all_cells_V": {"mean": -0.729, "standard_error": 0.064, "cells": 121, "mean_from_the_stack_with_no_layer": -0.467}, "r2SCAN": {"vacuum_step_hafnia_less_silica_eV": -0.935, "slab_gap_eV": 1.132, "highest_filled_state_shares": {"O": 0.95, "Si": 0.0, "Hf": 0.04, "Ce": 0.0, "Li": 0.0}, "lowest_empty_state_shares": {"O": 0.03, "Si": 0.0, "Hf": 0.0, "Ce": 0.97, "Li": 0.0}, "threshold_shift_V": -0.654, "largest_force_left_eV_per_angstrom": 0.761, "dopants": {"Ce": {"effective_coordination_number": 3.55, "oxygen_bond_angstrom": 2.124, "share_of_its_oxygens_on_Si": 0.46, "share_of_its_oxygens_on_Hf": 0.46}, "Li": {"effective_coordination_number": 3.58, "oxygen_bond_angstrom": 1.965, "share_of_its_oxygens_on_Si": 0.25, "share_of_its_oxygens_on_Hf": 0.88}}, "Si_O_Si_bridges": 42, "oxygens_on_one_Si": 12, "O_O_bonds": 0}, "structure_from_the_learned_potentials": {"cell_angstrom": [10.5, 10.5, 28.0], "elements": "O Si O O Si O O O O O O O Si Si O O Si Si O O Si O O O O O O Si Si O Si Si O Si Si Si O Si O O O Si Si O O O O O Si Si O O Si Si O O O O O O Si O O O O Si O O O O Si O O O O Hf O O Hf O O O O O O O Hf O O O O O O Hf O O O O Hf O O O Hf Hf O O Hf Hf O O O O O O O O Hf O Hf O Hf Hf O Hf O Hf O Hf O Hf Hf O Hf O O Hf O Hf Hf O O Hf O Hf O O Ce Ce Li O O O Ce Li O O O O Li Ce O Li", "tags": "111010100010011100000100100111111011000101011111000100100001010010110010122222112211112221212122112212111122211111121222122221212111212122211211111111111111111111", "positions_angstrom": [[2.634, 5.412, 9.894], [1.948, 6.547, 10.814], [10.156, 4.047, 9.643], [10.174, 3.996, 5.008], [6.267, 1.666, 11.54], [6.128, 1.006, 5.485], [2.967, 2.721, 9.76], [4.032, 7.667, 8.109], [0.287, 7.834, 7.323], [8.171, 8.088, 7.673], [5.746, 1.602, 9.995], [9.475, 1.37, 5.399], [5.433, 10.312, 6.38], [3.524, 4.185, 9.335], [9.884, 8.515, 9.648], [8.556, 10.02, 11.204], [9.619, 8.668, 8.073], [2.504, 10.096, 6.641], [2.319, 4.42, 5.386], [2.261, 8.677, 5.839], [0.765, 8.012, 5.779], [6.839, 7.127, 9.678], [1.303, 0.606, 6.268], [10.314, 9.224, 5.168], [8.424, 7.507, 11.714], [5.412, 8.695, 6.062], [7.575, 3.194, 5.309], [4.131, 2.18, 15.589], [4.846, 9.444, 11.745], [5.742, 0.257, 12.133], [6.926, 7.067, 11.285], [8.81, 0.99, 10.583], [10.363, 1.353, 10.533], [4.936, 7.294, 6.805], [5.466, 4.519, 11.601], [0.052, 4.488, 11.186], [6.409, 2.52, 7.612], [6.594, 1.3, 8.673], [6.242, 6.45, 7.252], [1.466, 3.756, 11.79], [8.523, 5.543, 8.231], [9.464, 8.688, 11.215], [10.264, 0.127, 6.052], [8.126, 1.117, 9.123], [1.085, 1.952, 18.047], [2.323, 6.53, 12.38], [4.383, 5.172, 12.575], [5.738, 8.042, 11.893], [9.132, 2.937, 5.716], [0.816, 5.0, 5.64], [6.099, 10.469, 7.863], [2.24, 7.947, 10.064], [6.217, 2.586, 5.986], [9.75, 4.507, 8.105], [0.366, 6.106, 10.919], [9.269, 3.171, 7.32], [0.504, 5.069, 7.238], [4.152, 6.164, 5.928], [0.719, 6.55, 5.075], [4.326, 9.493, 10.166], [3.755, 4.588, 6.159], [4.989, 4.428, 10.036], [2.544, 9.824, 8.233], [3.454, 4.271, 7.722], [0.157, 8.679, 12.265], [7.463, 6.754, 8.245], [7.884, 1.887, 11.592], [5.668, 3.01, 12.174], [3.888, 0.28, 6.239], [4.923, 3.544, 5.66], [3.325, 8.702, 9.142], [9.679, 10.195, 7.515], [3.652, 0.682, 19.239], [2.683, 2.421, 20.972], [10.457, 2.413, 21.167], [4.087, 7.662, 21.463], [2.715, 0.664, 22.923], [7.967, 0.665, 22.924], [7.817, 2.471, 18.838], [1.667, 6.917, 17.74], [10.451, 5.909, 21.172], [7.961, 4.164, 22.938], [3.327, 0.775, 15.484], [8.292, 1.161, 14.592], [8.685, 9.726, 17.069], [9.272, 4.006, 19.314], [9.334, 4.16, 21.463], [2.711, 4.161, 22.933], [0.276, 0.658, 22.982], [1.832, 5.537, 14.772], [2.674, 5.907, 20.975], [4.36, 7.251, 14.961], [7.924, 5.907, 20.977], [8.07, 5.829, 18.548], [7.934, 2.423, 20.977], [10.458, 9.408, 21.164], [9.047, 2.274, 17.225], [9.611, 5.645, 17.361], [1.425, 2.412, 22.555], [7.964, 7.66, 22.928], [6.804, 0.896, 18.073], [5.522, 7.667, 22.992], [7.718, 9.474, 18.863], [5.44, 7.838, 16.659], [9.113, 0.632, 19.349], [1.645, 4.312, 18.518], [4.087, 4.164, 21.462], [6.676, 2.415, 22.56], [5.203, 9.412, 21.171], [6.85, 4.142, 18.4], [3.726, 7.681, 19.443], [8.862, 7.714, 19.245], [3.537, 3.146, 14.412], [3.885, 2.846, 17.055], [5.969, 8.822, 18.394], [0.272, 7.661, 22.987], [2.675, 4.522, 13.332], [5.527, 0.664, 22.985], [9.339, 7.658, 21.46], [5.52, 4.164, 22.991], [7.062, 0.533, 16.033], [4.093, 0.666, 21.459], [2.712, 7.66, 22.93], [6.671, 5.913, 22.563], [5.208, 2.416, 21.17], [2.939, 5.876, 18.853], [5.2, 5.915, 21.176], [2.928, 9.37, 18.696], [2.681, 9.411, 20.974], [10.473, 3.857, 17.514], [10.339, 0.461, 17.5], [0.213, 3.548, 15.5], [1.424, 9.408, 22.555], [1.009, 9.562, 18.287], [7.933, 9.411, 20.975], [2.864, 2.553, 18.758], [0.27, 4.159, 22.989], [9.344, 0.66, 21.457], [6.674, 9.412, 22.557], [6.445, 9.233, 15.604], [1.315, 1.219, 12.998], [1.42, 5.908, 22.559], [4.151, 6.042, 17.26], [2.65, 6.984, 15.955], [4.034, 4.148, 19.385], [7.071, 6.743, 17.098], [2.073, 10.071, 14.389], [1.913, 1.409, 11.031], [5.132, 4.336, 17.667], [3.514, 8.797, 16.88], [0.383, 0.542, 15.545], [6.735, 5.521, 11.706], [9.947, 2.228, 14.203], [4.173, 7.175, 13.125], [9.034, 7.151, 14.674], [3.555, 9.417, 12.684], [5.703, 1.849, 15.467], [9.64, 4.397, 12.497], [0.022, 7.676, 18.081], [10.454, 6.74, 13.572], [1.326, 8.164, 14.942], [8.165, 8.098, 15.972]]}, "structure_after_r2SCAN": {"cell_angstrom": [10.5, 10.5, 28.0], "elements": "O Si O O Si O O O O O O O Si Si O O Si Si O O Si O O O O O O Si Si O Si Si O Si Si Si O Si O O O Si Si O O O O O Si Si O O Si Si O O O O O O Si O O O O Si O O O O Si O O O O Hf O O Hf O O O O O O O Hf O O O O O O Hf O O O O Hf O O O Hf Hf O O Hf Hf O O O O O O O O Hf O Hf O Hf Hf O Hf O Hf O Hf O Hf Hf O Hf O O Hf O Hf Hf O O Hf O Hf O O Ce Ce Li O O O Ce Li O O O O Li Ce O Li", "tags": "111010100010011100000100100111111011000101011111000100100001010010110010122222112211112221212122112212111122211111121222122221212111212122211211111111111111111111", "positions_angstrom": [[2.506, 5.415, 9.811], [1.892, 6.574, 10.757], [10.183, 4.057, 9.604], [10.174, 3.996, 5.008], [6.287, 1.652, 11.529], [6.128, 1.006, 5.485], [2.866, 2.751, 9.894], [4.032, 7.667, 8.109], [0.287, 7.834, 7.323], [8.171, 8.088, 7.673], [5.768, 1.634, 9.993], [9.475, 1.37, 5.399], [5.433, 10.312, 6.38], [3.433, 4.182, 9.342], [9.823, 8.49, 9.657], [8.727, 10.152, 11.241], [9.619, 8.668, 8.073], [2.504, 10.096, 6.641], [2.319, 4.42, 5.386], [2.261, 8.677, 5.839], [0.765, 8.012, 5.779], [6.735, 7.174, 9.634], [1.303, 0.606, 6.268], [10.314, 9.224, 5.168], [8.135, 7.689, 11.689], [5.412, 8.695, 6.062], [7.575, 3.194, 5.309], [3.181, 1.796, 15.265], [4.605, 9.605, 11.641], [5.705, 0.242, 12.075], [6.646, 7.19, 11.24], [8.914, 1.087, 10.528], [10.443, 1.511, 10.425], [4.936, 7.294, 6.805], [5.377, 4.5, 11.636], [-0.043, 4.581, 11.123], [6.409, 2.52, 7.612], [6.594, 1.3, 8.673], [6.242, 6.45, 7.252], [1.309, 3.934, 11.902], [8.523, 5.543, 8.231], [9.357, 8.686, 11.191], [10.264, 0.127, 6.052], [8.13, 1.135, 9.124], [0.059, 1.409, 17.766], [2.411, 6.57, 12.261], [4.316, 4.976, 12.702], [5.406, 8.1, 11.897], [9.132, 2.937, 5.716], [0.816, 5.0, 5.64], [6.099, 10.469, 7.863], [2.202, 7.981, 10.029], [6.217, 2.586, 5.986], [9.75, 4.507, 8.105], [0.296, 6.185, 10.89], [9.269, 3.171, 7.32], [0.504, 5.069, 7.238], [4.152, 6.164, 5.928], [0.719, 6.55, 5.075], [4.373, 9.497, 10.034], [3.755, 4.588, 6.159], [4.884, 4.434, 10.08], [2.544, 9.824, 8.233], [3.454, 4.271, 7.722], [-0.043, 8.492, 12.332], [7.463, 6.754, 8.245], [7.924, 1.887, 11.605], [5.759, 3.015, 12.175], [3.888, 0.28, 6.239], [4.923, 3.544, 5.66], [3.307, 8.702, 9.108], [9.679, 10.195, 7.515], [2.618, 0.15, 18.954], [1.603, 1.882, 20.696], [9.378, 1.874, 20.89], [3.007, 7.124, 21.186], [1.636, 0.126, 22.646], [6.887, 0.126, 22.647], [6.772, 1.905, 18.538], [0.589, 6.402, 17.598], [9.371, 5.371, 20.895], [6.881, 3.625, 22.661], [2.247, 0.464, 15.149], [7.346, 0.59, 14.389], [7.64, 9.159, 16.768], [8.2, 3.46, 19.046], [8.254, 3.621, 21.186], [1.631, 3.623, 22.656], [-0.803, 0.119, 22.705], [0.788, 5.284, 14.54], [1.595, 5.368, 20.698], [3.277, 6.319, 14.732], [6.845, 5.369, 20.7], [7.042, 5.257, 18.318], [6.854, 1.885, 20.7], [9.378, 8.869, 20.887], [8.044, 1.742, 16.938], [8.615, 5.146, 17.167], [0.345, 1.874, 22.278], [6.884, 7.122, 22.651], [5.768, 0.329, 17.743], [4.443, 7.129, 22.716], [6.688, 8.928, 18.598], [4.42, 7.21, 16.455], [8.058, 0.088, 19.05], [0.628, 3.762, 18.269], [3.007, 3.625, 21.185], [5.596, 1.877, 22.283], [4.124, 8.873, 20.894], [5.82, 3.583, 18.103], [2.681, 7.163, 19.163], [7.799, 7.175, 18.977], [2.831, 2.879, 14.063], [2.885, 2.417, 16.743], [4.957, 8.234, 18.119], [-0.807, 7.122, 22.71], [2.461, 4.809, 13.48], [4.447, 0.125, 22.708], [8.259, 7.12, 21.183], [4.44, 3.625, 22.714], [6.024, -0.097, 15.721], [3.013, 0.127, 21.182], [1.632, 7.122, 22.653], [5.591, 5.374, 22.286], [4.128, 1.878, 20.893], [1.898, 5.326, 18.648], [4.121, 5.377, 20.899], [1.878, 8.847, 18.451], [1.602, 8.872, 20.697], [9.447, 3.322, 17.298], [9.311, -0.081, 17.208], [-0.755, 3.143, 15.319], [0.344, 8.869, 22.278], [-0.024, 9.039, 17.992], [6.854, 8.872, 20.698], [1.848, 2.015, 18.453], [-0.81, 3.621, 22.712], [8.264, 0.121, 21.18], [5.594, 8.874, 22.28], [5.318, 8.605, 15.293], [0.535, 0.956, 12.935], [0.34, 5.369, 22.282], [3.109, 5.559, 17.089], [1.532, 6.602, 15.871], [3.0, 3.604, 19.113], [6.053, 6.154, 16.838], [1.162, 9.601, 14.042], [1.86, 1.679, 11.474], [4.086, 3.833, 17.441], [2.54, 8.306, 16.59], [-0.579, 0.041, 15.261], [6.528, 5.655, 11.721], [9.027, 1.721, 14.087], [4.221, 6.87, 13.104], [7.885, 6.66, 14.378], [3.184, 10.017, 12.295], [4.707, 1.282, 15.186], [9.292, 4.495, 12.209], [-1.125, 7.045, 17.777], [9.484, 6.39, 13.503], [0.268, 7.847, 14.907], [7.086, 7.537, 15.725]]}, "run_times": ["melt and quench of 2 cells with the learned potential PET-MAD, 64 runs (162 atoms): 2,129 to 5,358 s each on 4 vCPUs (AMD EPYC, Intel Xeon).", "r²SCAN relaxation, 128 runs (162 atoms): 332 to 5,263 s each on 16 vCPUs (AMD EPYC, Intel Xeon).", "HSE06 single point, 4 runs (162 atoms): 456 to 1,578 s each on 16 vCPUs (AMD EPYC, Intel Xeon)."]}